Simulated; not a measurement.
{"formula": "VCrAl", "space_group": "I4mm", "property": "band gap and magnetic moments under pressure", "method": {"name": "r²SCAN, from cells of slightly less and more volume with the shape and atoms relaxed, at 0 K", "program": "dft", "known_error": "In our tests of r²SCAN on nine mostly stiff crystals without moments, the gap's dE/d ln V was on average 1.0 eV from the measured one and its dE/dP 7 meV per GPa, though a soft crystal's error per GPa can be many times that, and those tests say nothing of a magnet's slopes."}, "notes": ["The remaining notes are on the crystal's structure and ground state.", "r²SCAN puts the magnetic metals Cr, Fe and Co too low in energy beside many of their compounds, so one that has been made can seem unstable, most of all where that element is among its competing phases.", "r²SCAN can choose the wrong magnetic order, or give one to a crystal that really has none."], "caution": "The crystal's structure or ground state is in some doubt; see the notes after the results.", "structure": {"cell": {"a": 3.125, "c": 8.598}, "sites": [["V", "2a", 0, 0, 0], ["Cr", "2a", 0, 0, 0.358], ["Al", "2a", 0, 0, 0.6826]], "relaxed_in": "r²SCAN", "starting_structure": "a calculated one from the Open Quantum Materials Database"}, "values": {"gap_slope_with_pressure_meV_per_GPa": -16.0, "gap_slope_with_log_volume_eV": 1.92, "least_direct_gap_slope_with_log_volume_eV": 2.24, "log_moment_slope_with_log_volume": 1.86, "hydrostatic_bulk_modulus_GPa": 120}, "ground_state": {"method": "r²SCAN", "program": "dft", "energy_above_hull_meV_per_atom": 24, "band_gap_eV": 0.29, "magnetic_order": "ferrimagnetic"}, "notes_on_the_results": {"notes": ["With 1% less and more volume (steps of 0.01 in ln V), and the shape and atoms relaxed, in the same magnetic order, the pressure changes by +1.23 and −1.17 GPa, which is a bulk modulus of 120 GPa. Each 1% of volume changes a by 0.34% and c by 0.32%.", "The r²SCAN gap changes by −19 meV when squeezed and by +19 meV when stretched, so dE/d ln V is 1.92 eV and dE/dP is −16.0 meV per GPa.", "The least direct gap changes by −24 meV when squeezed and by +21 meV when stretched, so its dE/d ln V is 2.24 eV and its dE/dP is −18.6 meV per GPa.", "The integral of the spin density's size, which is 1.54 μB per atom, changes by −1.88% when squeezed and by +1.84% when stretched, so d ln m/d ln V is 1.86.", "The remaining notes are on the crystal's structure and ground state.", "Calculated moments can open a gap as narrow as this crystal's in one that is really a metal, as r²SCAN's do in TaSe₂, though a real gap may also be wider."]}, "run_times": {"this_property": ["r²SCAN relaxation in a fixed cell, 5 runs (3 atoms, 864 k-points, spin-polarised): from 16 s (1 step) to 28 s (4 steps) on 4 vCPUs (Intel Xeon), summing to 1.7 min.", "r²SCAN single point with band energies, 3 runs (3 atoms, 864 k-points, bands at 291 k-points, spin-polarised): 19 to 24 s each on 4 vCPUs (Intel Xeon), summing to 62 s.", "Together these used 11 vCPU-minutes."]}}